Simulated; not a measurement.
{"material": "amorphous Si₅₈Li₂₈Al₁₄ oxide", "family": "silicate glasses and oxynitrides", "design": {"base": "Si", "second": "Al", "second_percent": 14, "third": "Li", "third_percent": 28, "fourth": null, "fourth_percent": 0, "nitrogen": 0}, "nominal_atomic_percent": {"Al": 5.58, "Li": 11.16, "O": 60.16, "Si": 23.11}, "method": "One cell of this glass, which learned potentials quenched from the melt and DFT then relaxed. One cell's values scatter about the glass's. Springs kept the hot anions from pairing. So fast a quench leaves more disorder than a real glass has, and the composition may really crystallise or unmix. VASP then calculated the cells in r²SCAN+rVV10 at one k-point, without spin. A cell counts as relaxed if no force is over 0.15 eV/Å. A learned potential proposes how the ions follow a strain or a field, and directions in which it slides are pinned. That can leave one cell's modulus a fifth too high. The moduli are Voigt's averages, an upper bound. Neighbours are counted within 1.32 times the cation's usual distance to its three nearest anions, and their means are over the cations. The mean bond length averages each kind of bond's median. The formation energy is from the elements' crystals and molecules, whose runs had their own cutoff and k-meshes, with no correction. The electrons' responses are plain r²SCAN's. The spectrum is of independent electrons on a finer mesh, with the empty bands raised by HSE06's shift. Tauc's line is fitted where α is 30,000 to 200,000 per cm, and no gap is given where it ends well below the cells' lowest transitions. The index is at 633 nm, from ε∞ in a finite field, with that spectrum's dispersion.", "check_against_measurements": {"summary": "Against measurements on dense films and bulk glasses of oxides and oxynitrides, this method's mean error, and its root-mean-square error in a change, were: density 1% low and 5% (45 cases); Young's modulus 18% low and 21% (29 cases); index 1% high and 3% (34 cases); dielectric constant κ 3% low and 37% (76 cases); Tauc gap 13% low and 23% (31 cases, and 1 with no value). Over amorphous materials of all sorts, they were 1% high and 2% for 50 bond lengths, and 1% high and 13% for 53 coordination numbers. No formation energy or thermal conductivity was compared.", "properties": {"density": {"bar": "met", "least_change_taken_as_resolved": "12%"}, "Young's modulus": {"bar": "missed, with an error in a change of 21% (23% among films), against a bar of 11% and 64% for predicting no change", "least_change_taken_as_resolved": "26%"}, "refractive index": {"bar": "missed, with an error in a change of 4.1% among films, against a bar of 3.5% and 19% for predicting no change", "least_change_taken_as_resolved": "7%"}, "dielectric constant κ": {"bar": "missed, with an error in a change of 37% (45% among films), against a bar of 15% and 90% for predicting no change", "least_change_taken_as_resolved": "57%"}, "Tauc gap": {"bar": "missed, with an error in a change of 23%, against a bar of 9% and 39% for predicting no change", "least_change_taken_as_resolved": "26%"}, "mean bond length": {"bar": "missed, with an error in a change of 2.7% among films, against a bar of 2% and 22% for predicting no change", "least_change_taken_as_resolved": "4%"}, "mean coordination number": {"bar": "missed, with an error in a change of 13% (15% among films), against a bar of 10% and 69% for predicting no change", "least_change_taken_as_resolved": "17%"}}}, "atoms_in_the_cell": {"Al": 5, "Li": 11, "O": 59, "Si": 23}, "density_g_per_cm3": 2.342, "youngs_modulus_gpa": 69.29, "mean_coordination": 3.872, "mean_bond_length_angstrom": 1.749, "formation_energy_ev_per_atom": -2.922, "bulk_modulus_gpa": 39.813, "shear_modulus_gpa": 28.634, "failures": [], "structure_from_the_learned_potential": {"cubic_cell_side_angstrom": 10.849, "positions_angstrom": {"Al": [[6.971, 6.815, 6.727], [2.373, 7.659, 9.064], [4.412, 0.326, 5.753], [8.02, 10.347, 10.091], [0.688, 9.096, 0.456]], "Li": [[3.434, 3.322, 4.58], [3.413, 8.036, 2.182], [6.808, 1.647, 0.212], [2.917, 4.786, 2.072], [4.105, 10.796, 9.416], [4.228, 5.269, 7.258], [0.331, 5.62, 2.421], [5.345, 8.977, 6.838], [1.25, 10.562, 8.763], [10.495, 6.783, 10.721], [2.722, 1.911, 10.21]], "O": [[9.75, 9.391, 3.632], [9.072, 9.726, 8.857], [6.723, 0.563, 9.408], [5.276, 0.256, 7.294], [2.77, 1.061, 8.515], [3.874, 5.32, 5.256], [1.37, 3.255, 1.674], [6.643, 3.308, 3.039], [6.685, 9.792, 2.56], [10.385, 5.385, 5.708], [3.623, 9.602, 5.806], [0.984, 7.968, 10.035], [6.145, 5.774, 3.697], [7.285, 5.166, 1.345], [5.512, 7.273, 5.852], [5.54, 3.356, 0.635], [9.503, 9.136, 6.276], [2.018, 9.31, 1.541], [10.76, 5.138, 0.597], [5.649, 1.246, 1.932], [0.274, 10.725, 10.707], [2.527, 5.984, 8.455], [2.099, 8.867, 7.771], [0.832, 2.487, 4.187], [1.761, 5.455, 3.567], [8.171, 6.649, 5.524], [4.137, 10.053, 2.536], [3.95, 7.955, 9.818], [2.814, 3.577, 7.614], [0.364, 4.437, 7.99], [8.642, 4.831, 3.68], [10.082, 0.594, 5.092], [7.81, 0.153, 7.009], [5.465, 5.833, 10.345], [3.318, 6.344, 1.038], [5.514, 0.428, 4.448], [7.974, 7.693, 2.353], [6.752, 2.582, 7.612], [7.233, 8.388, 7.476], [7.396, 9.022, 0.111], [10.278, 8.217, 1.296], [8.679, 4.57, 7.663], [8.646, 0.753, 0.3], [7.232, 4.059, 9.717], [3.491, 1.802, 5.9], [1.063, 1.649, 6.725], [2.222, 0.909, 2.626], [9.845, 2.936, 6.114], [2.086, 7.289, 5.682], [10.117, 6.873, 3.585], [1.855, 3.848, 10.04], [3.839, 7.187, 3.782], [10.538, 1.297, 2.069], [6.297, 5.299, 7.477], [3.986, 3.334, 2.832], [10.579, 2.495, 10.609], [5.443, 7.788, 1.267], [1.036, 9.61, 5.346], [3.341, 0.434, 0.238]], "Si": [[4.478, 6.973, 0.169], [2.229, 8.857, 6.156], [0.606, 3.769, 0.293], [1.039, 1.982, 2.655], [6.37, 4.659, 0.097], [10.205, 1.07, 0.482], [1.87, 4.534, 8.553], [9.509, 8.106, 2.687], [2.916, 10.656, 1.627], [2.58, 1.972, 7.23], [10.055, 4.33, 6.884], [9.297, 5.963, 4.662], [0.048, 1.898, 5.493], [7.213, 4.806, 2.94], [8.414, 9.523, 7.409], [7.2, 4.083, 8.092], [6.849, 8.556, 1.521], [5.322, 2.825, 2.202], [6.646, 0.942, 7.822], [10.308, 9.851, 5.074], [2.63, 6.29, 4.54], [5.01, 6.407, 4.608], [5.512, 10.807, 2.935]]}}, "structure_relaxed_by_dft": {"cubic_cell_side_angstrom": 10.85, "positions_angstrom": {"Al": [[6.97, 6.826, 6.728], [2.377, 7.665, 9.06], [4.414, 0.322, 5.754], [8.022, 10.351, 10.092], [0.685, 9.093, 0.46]], "Li": [[3.451, 3.328, 4.606], [3.4, 8.047, 2.184], [6.799, 1.638, 0.228], [2.913, 4.784, 2.074], [4.127, 10.812, 9.411], [4.22, 5.265, 7.263], [0.347, 5.664, 2.396], [5.339, 8.979, 6.845], [1.266, 10.569, 8.776], [10.494, 6.793, 10.711], [2.749, 1.931, 10.22]], "O": [[9.742, 9.394, 3.619], [9.079, 9.742, 8.853], [6.727, 0.564, 9.406], [5.275, 0.247, 7.297], [2.781, 1.071, 8.523], [3.88, 5.317, 5.255], [1.381, 3.252, 1.669], [6.64, 3.303, 3.044], [6.689, 9.785, 2.556], [10.393, 5.388, 5.718], [3.614, 9.608, 5.803], [0.995, 7.972, 10.04], [6.147, 5.776, 3.69], [7.291, 5.154, 1.345], [5.516, 7.283, 5.847], [5.541, 3.35, 0.64], [9.499, 9.144, 6.267], [2.005, 9.316, 1.555], [10.765, 5.141, 0.586], [5.643, 1.24, 1.938], [0.264, 10.72, 10.723], [2.539, 5.988, 8.457], [2.085, 8.867, 7.767], [0.841, 2.497, 4.195], [1.756, 5.451, 3.568], [8.17, 6.65, 5.527], [4.138, 10.045, 2.543], [3.955, 7.957, 9.812], [2.806, 3.586, 7.602], [0.36, 4.447, 8.007], [8.644, 4.827, 3.689], [10.088, 0.598, 5.08], [7.815, 0.167, 7.004], [5.452, 5.823, 10.351], [3.305, 6.357, 1.041], [5.524, 0.415, 4.456], [7.97, 7.681, 2.354], [6.736, 2.587, 7.608], [7.232, 8.402, 7.474], [7.409, 9.021, 0.11], [10.284, 8.201, 1.298], [8.676, 4.569, 7.667], [8.641, 0.754, 0.308], [7.226, 4.057, 9.714], [3.502, 1.801, 5.902], [1.068, 1.641, 6.725], [2.229, 0.909, 2.642], [9.85, 2.936, 6.125], [2.093, 7.284, 5.686], [10.118, 6.874, 3.591], [1.866, 3.844, 10.041], [3.84, 7.187, 3.78], [10.543, 1.307, 2.079], [6.29, 5.305, 7.471], [3.978, 3.328, 2.841], [10.583, 2.491, 10.611], [5.444, 7.784, 1.26], [1.029, 9.599, 5.328], [3.344, 0.428, 0.244]], "Si": [[4.472, 6.974, 0.167], [2.221, 8.856, 6.151], [0.611, 3.766, 0.291], [1.049, 1.988, 2.663], [6.37, 4.655, 0.098], [10.203, 1.072, 0.494], [1.873, 4.54, 8.556], [9.504, 8.099, 2.687], [2.915, 10.655, 1.639], [2.584, 1.976, 7.229], [10.058, 4.332, 6.894], [9.301, 5.962, 4.671], [0.05, 1.901, 5.495], [7.216, 4.801, 2.943], [8.417, 9.535, 7.404], [7.192, 4.087, 8.087], [6.851, 8.547, 1.517], [5.317, 2.819, 2.209], [6.644, 0.947, 7.818], [10.304, 9.856, 5.061], [2.632, 6.286, 4.541], [5.015, 6.41, 4.605], [5.517, 10.799, 2.939]]}}, "run_times": ["melt and quench on the learned potential PET-MAD-S 1.6 (with VASP's single points, to correct its pressure), 6 runs (98 to 102 atoms): 2,990 to 7,103 s each on 4 vCPUs (AMD EPYC, Intel Xeon).", "r²SCAN+rVV10 relaxation in VASP, 6 runs (98 to 102 atoms): 203 to 361 s each on 16 vCPUs (AMD EPYC, Intel Xeon).", "r²SCAN response to a field in VASP, 4 runs (98 to 102 atoms): 625 to 1,299 s each on 16 vCPUs (AMD EPYC, Intel Xeon).", "r²SCAN+rVV10 force constants in VASP, 4 runs (98 to 102 atoms): 407 to 617 s each on 16 vCPUs (AMD EPYC, Intel Xeon).", "r²SCAN+rVV10 elastic constants in VASP, 6 runs (98 to 102 atoms): 549 to 1,214 s each on 16 vCPUs (AMD EPYC, Intel Xeon).", "HSE06 levels in VASP, 4 runs (98 to 102 atoms): 110 to 142 s each on 16 vCPUs (AMD EPYC, Intel Xeon).", "r²SCAN optical spectrum in VASP, 4 runs (98 to 102 atoms): 435 to 763 s each on 16 vCPUs (AMD EPYC, Intel Xeon).", "r²SCAN response to a field in VASP (again, by damped steps, as the Born charges had missed their sum rule) (99 atoms): 1,650 s on 16 vCPUs (AMD EPYC)."]}